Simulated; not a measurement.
{"title": "A matched pair for the selective deposition of Mo: Mo(NMe₂)₄, with no inhibitor, on Mo(110) and on SiO₂", "precursor": "Mo(NMe₂)₄ [tetrakis(dimethylamido)molybdenum]", "co-reactant": "H₂ [hydrogen]", "series": ["Selective deposition: Mo(NMe₂)₄ [tetrakis(dimethylamido)molybdenum], with no inhibitor, on two surfaces. The first is each member in turn, and the second is amorphous SiO₂ with 4.1 OH per nm²", "Selective deposition: each precursor, with no inhibitor, on two surfaces. The first is bare Mo(110), and the second is amorphous SiO₂ with 4.1 OH per nm²", "Selective deposition: Mo(NMe₂)₄ [tetrakis(dimethylamido)molybdenum], with no inhibitor, on two surfaces. The first is bare Mo(110), and the second is each member in turn"], "method": "Plane-wave PAW DFT, on periodic slabs. Learned potentials quenched any glass and proposed the poses and paths, and r²SCAN+rVV10 refined the lowest, so it gives the structures, bond lengths and charges. The other functionals' energies are single points on those structures, with hybrids only where the slab has a gap. A lower pose or path may exist, and only a few sorts of first reaction were searched.", "known_errors": "Such calculations failed our test of whether they predict a measured selectivity. A kinetic rule, which we fixed beforehand, turned their energies into a call of growth on one surface, on the other, or with no selectivity. It was right for 22 of 50 published cases (44%), where always saying “no selectivity” is right for 25. Of the 25 selective cases it got 6 and had 3 backwards, and it called 9 of the other 25 selective. Where all the functionals agreed it was right for 19 of 38. On 24 further cases it got 11, as does that same guess. This tests the slabs, the energies and that rule together, and says nothing of any one energy's accuracy. The simpler comparisons of rates that are given here weren't tested themselves, and neither they nor the methods' agreement should be read as a forecast of whether or where a film grows. Each surface is one small, ideal patch, which is taken to stay as it is. A rate is that of the most reactive site that was found, however scarce, so a face with few such sites can seem as reactive as one with many. Steps, grain boundaries, dirt, later reactions, the precursor's decomposition in the gas and the growth of nuclei are left out, so a ratio of first steps' rates isn't a film's selectivity. This method's transition states missed our check against measurements: r²SCAN+rVV10 put 18 of 19, mostly of small molecules on silicon and metals, lower against the gas than experiments do, and was off by 0.38 eV on average (76% of their mean size, or 3.7 decades in a rate at 250 °C), and rev-vdW-DF2 by 0.30 eV (59%). A second check judged r²SCAN+rVV10's mean errors by pass marks that we fixed beforehand. Its measurements are mostly of small molecules, and its desorptions mostly of weakly bound ones, near 200 K. The 55 free-energy barriers to desorption from metals were 22% off, mostly too high, which passes, but is no better than guessing one value for all (rev-vdW-DF2 was 30% off, mostly too low, and misses). Without Au and Ag r²SCAN+rVV10's error is 32%, which would miss. The 31 on bare oxides and graphite were 18% off, which passes (rev-vdW-DF2 was 29% off, and misses). The 20 prefactors of desorption were 1.5 decades off, mostly too high, which only just passes, but is no better than guessing one value for all. The 16 free-energy barriers to a first reaction on metals were 26% off, mostly too low, which misses (rev-vdW-DF2 was 26% off, mostly too low, and misses). The 14 free-energy barriers to a layer's decomposition on metals were 51% off, mostly too high, which misses, and is no better than guessing one value for all (rev-vdW-DF2 was 50% off, and misses). The worst was four times too high, in a perfect layer that left its fragments no free site, and 3 more layers gave no value. The 10 chances that a precursor reacts at a collision were 4.2 decades off, too high in 8, which misses, and is no better than guessing one value for all (rev-vdW-DF2 was 4.0 decades off, too high in 8, and misses). About half of those references are our estimates from the dose that saturates a face, whereas the calculation is for its best site. The 12 chances that H₂ or CH₄ reacts at a collision with a metal were 1.6 decades off, too high in 12, which passes (rev-vdW-DF2 was 1.0 decades off, too high in 10, and passes). The 43 full layers' densities were 27% off, which misses. On metals the outcome was right for 42 of 43 molecules that react on heating, and 18 of 27 that leave whole, which misses. Another 5 of its slowest cases hadn't ended. No rate was checked for a precursor of Mo, Ru or Hf, on a native oxide, or for any precursor on a layer. The SiO₂ slab isn't in its lowest form. The values here count from the slab as it was prepared, unless they say otherwise.", "definitions": "Energies are electronic ones, in eV, with no zero-point term. A binding energy, a top and a reaction energy count from the surface and the molecule apart, and are negative where they lie lower. A reaction's top is its highest saddle, or what stands in for one, and its products may lie higher still. Its barrier is that top above the whole molecule's bound state, as it's given. No barrier was searched between that state and the gas or a path's start, so the desorption barrier is taken as the binding's size. A reaction's values are those of the site where its path was followed, and its product may lie lower at another. A table of the fastest reaction's rates takes each method's own fastest at each temperature. A star marks what is bound to the surface, and ·H a molecule or ligand that has taken up a hydrogen.", "rates": {"about": "Rates are by transition-state theory, from each named method's energies on r²SCAN+rVV10's structures, with a value for each temperature. The spread is the range of the methods' logarithms. rev-vdW-DF2 and optB88-vdW are close kin, so their agreement shows little. Gases are ideal, with their translation, rigid rotation, symmetry number and spin. Calculated vibrations are r²SCAN+rVV10's harmonic ones, of the whole molecule and of the surface's light atoms that it engages. A small imaginary one counts as real, and any under 50 cm⁻¹ is raised to that. Estimated vibrations come from a rule of ours, which turns a gas's rigid motions into soft vibrations and is fitted to calculated ones, so their prefactors are only typical ones. On 919 calculated states, most of them outside that fit, it misses the free energy's thermal part by 12% on average (about 13-fold in a rate at 280 °C), and by far more with bulky ligands, so it's shifted to match a like calculated state where there is one. Every site is taken to cover 0.2 nm², to match the calculated one, to ignore its neighbours and to trap each molecule that strikes it while it's empty. Desorption follows from that by detailed balance. “At once” marks a constant over kT/h, about 10¹³ s⁻¹, where this theory fails and no spread is given. A reaction's rate is how fast an unreacted site is converted for good, if that were its only reaction. A product can fall back until its by-product leaves, or until a further step uses it up, which is assumed to take a second. Only the time that a site spends unreacted is counted, so a rate can exceed that step's. A reaction with no barrier, whose product lies below the bound molecule, is taken straight from the gas, with no wait as that molecule, so its rate is an upper limit. An H atom that splits off an arriving molecule on a metal is assumed not to return. The rate includes the wait for a molecule, so it can't exceed the collisions, and methods that all reach that limit may still differ on the barrier. Tunnelling, other conformers and a weakly bound molecule's free gliding are left out, so the spread isn't the whole error. These are single steps on an ideal face, and not rates of growth.", "celsius": [150, 250, 350], "pressures_Pa": {"precursor": 10, "co-reactant": 100}}, "surfaces": {"Mo(110)": {"is": "bare Mo(110)", "work_function_eV": {"r²SCAN+rVV10": 4.74}}, "SiO₂": {"is": "amorphous SiO₂ with 4.1 OH per nm²", "note": "This is one patch of 1.5 nm² of one glass, whose sites differ from each other and from other patches'. It has strained small rings, and hollows about 5 Å deep.", "slab's_band_edges_from_the_vacuum_eV": {"r²SCAN+rVV10": {"highest_filled": -8.15, "lowest_empty": -1.93}, "HSE06-D3(BJ)": {"highest_filled": -9.09, "lowest_empty": -1.75}}}}, "precursor_on_the_clean_surfaces": {"Mo(110)": {"cell": "1.12 nm², 64 atoms before the gas, 3×3 k-points and 510 eV", "doubts": ["Some of these results are doubtful; see the notes after them."], "whole_molecule": {"held_by": "4 bonds between its Mo and the face's Mo and 3 bonds between its N and the face's Mo", "shortest_distances_Å": {"its Mo to the face's Mo": 2.58, "its N to the face's Mo": 2.17}, "its_most_stretched_bond": "Mo–N, by 21%", "bader_charge_of_the_bound_molecule_e": -1.09, "binding_energy_eV": {"r²SCAN+rVV10": -4.32, "rev-vdW-DF2": -3.89, "optB88-vdW": -3.87, "spread": "0.45 eV (10%)"}, "vibrations": "calculated", "desorption": {"log10_prefactor_per_second_at_250_C": 22.2, "log10_rate_constant_per_second": {"r²SCAN+rVV10": [-28.9, -19.1, -12.5], "rev-vdW-DF2": [-23.8, -15.0, -9.1], "optB88-vdW": [-23.6, -14.8, -8.9], "spread": [5.3, 4.3, 3.6]}}}, "fastest_reaction_by_r²SCAN+rVV10_at_250_C": {"equation": "Mo(NMe₂)₄ → C₈H₂₃MoN₄* + H*, by C–H scission", "doubts": ["Some of these results are doubtful; see the notes after them."], "sort": "scission of one of its C–H bonds", "lengths_at_its_top_Å": {"C–H, parting": 1.52}, "bader_charge_of_the_gas's_atoms_at_its_end_e": -1.89, "barrier_eV": {"r²SCAN+rVV10": 0.38, "rev-vdW-DF2": 0.35, "optB88-vdW": 0.45, "spread": "0.10 eV (26%)"}, "top_eV": {"r²SCAN+rVV10": -3.94, "rev-vdW-DF2": -3.54, "optB88-vdW": -3.42, "spread": "0.52 eV (13%)"}, "reaction_energy_eV": {"r²SCAN+rVV10": -5.67, "rev-vdW-DF2": -5.12, "optB88-vdW": -4.99, "spread": "0.68 eV (12%)"}, "vibrations": "calculated and estimated", "log10_prefactor_per_second_at_250_C": 13.0, "notes_on_the_results": {"doubts": ["Its reaction energy is that of a lower form of the product, to which no way was calculated."]}}, "log10_rate_of_the_fastest_reaction_per_site_per_second": {"r²SCAN+rVV10": [4.2, 4.1, 4.1], "rev-vdW-DF2": [4.2, 4.1, 4.1], "optB88-vdW": [4.2, 4.1, 4.1], "spread": [0.0, 0.0, 0.0]}, "other_reactions": [{"equation": "Mo(NMe₂)₄ → Mo(NMe₂)₃* + NMe₂*", "doubts": ["Some of these results are doubtful; see the notes after them."], "r²SCAN+rVV10": {"top_eV": -4.27, "reaction_energy_eV": -5.16}, "notes_on_the_results": {"doubts": ["One of its bonds parts where no saddle was located, so its saddle is that of another stage."]}}], "notes_on_the_results": {"doubts": ["The bound molecule has a bond far longer than in the gas (Mo–N, by 21%), so it's only loosely called whole."]}}, "SiO₂": {"cell": "1.45 nm², 101 atoms before the gas, 1×1 k-points and 540 eV", "whole_molecule": {"held_by": "2 hydrogen bonds between its N and the face's H", "shortest_distances_Å": {"its N to the face's H": 1.6}, "bader_charge_of_the_bound_molecule_e": 0.19, "binding_energy_eV": {"r²SCAN+rVV10": -1.38, "rev-vdW-DF2": -1.27, "optB88-vdW": -1.58, "HSE06-D3(BJ)": -1.42, "ωB97M-V": -1.3, "spread": "0.31 eV (22%)"}, "vibrations": "calculated", "desorption": {"log10_prefactor_per_second_at_250_C": 19.6, "log10_rate_constant_per_second": {"r²SCAN+rVV10": [4.1, 7.1, 9.1], "rev-vdW-DF2": [5.4, 8.1, 10.0], "optB88-vdW": [1.8, 5.2, 7.5], "HSE06-D3(BJ)": [3.7, 6.7, 8.8], "ωB97M-V": [5.1, 7.9, 9.8], "spread": [3.6, 2.9, 2.5]}}}, "fastest_reaction_by_r²SCAN+rVV10_at_250_C": {"equation": "O–H* + Mo(NMe₂)₄ → O–Mo(NMe₂)₃* + HNMe₂", "doubts": ["Some of these results are doubtful; see the notes after them."], "sort": "exchange of its NMe₂ with the face's O–H", "reaction_energy_with_the_by_product_in_the_gas_eV": {"r²SCAN+rVV10": -1.19, "rev-vdW-DF2": -1.06, "optB88-vdW": -1.35, "HSE06-D3(BJ)": -1.28, "ωB97M-V": -1.29, "spread": "0.29 eV (24%)"}, "desorption_barrier_of_the_by_product_eV": {"r²SCAN+rVV10": 0.58, "rev-vdW-DF2": 0.45, "optB88-vdW": 0.6, "HSE06-D3(BJ)": 0.39, "ωB97M-V": 0.6, "spread": "0.21 eV (36%)"}, "vibrations": "calculated", "notes_on_the_results": {"doubts": ["No barrier was found on the path to its product, so its rate is an upper limit."]}}, "log10_rate_of_the_fastest_reaction_per_site_per_second": {"r²SCAN+rVV10": [4.2, 4.1, 4.1], "rev-vdW-DF2": [4.2, 4.1, 4.1], "optB88-vdW": [4.2, 4.1, 4.1], "HSE06-D3(BJ)": [4.2, 4.1, 4.1], "ωB97M-V": [4.2, 4.1, 4.1], "spread": [0.0, 0.0, 0.0]}}}, "co_reactant_on_the_clean_surface": {"Mo(110)": {"cell": "1.12 nm², 64 atoms before the gas, 3×3 k-points and 510 eV", "whole_molecule": {"held_by": "2 bonds between its H and the face's Mo", "shortest_distances_Å": {"its H to the face's Mo": 1.88}, "its_most_stretched_bond": "H–H, by 17%", "bader_charge_of_the_bound_molecule_e": -0.17, "binding_energy_eV": {"r²SCAN+rVV10": -0.5, "rev-vdW-DF2": -0.4, "optB88-vdW": -0.35, "spread": "0.15 eV (30%)"}, "vibrations": "calculated", "desorption": {"log10_prefactor_per_second_at_250_C": 14.5, "log10_rate_constant_per_second": {"r²SCAN+rVV10": [9.2, 10.2, 10.9], "rev-vdW-DF2": [10.3, 11.1, 11.7], "optB88-vdW": [10.9, 11.6, 12.1], "spread": [1.7, 1.4, 1.2]}}}, "fastest_reaction_by_r²SCAN+rVV10_at_250_C": {"equation": "H₂ → H* + H*", "sort": "scission of its H–H bond", "lengths_at_its_top_Å": {"H–H, parting": 1.06}, "bader_charge_of_the_gas's_atoms_at_its_end_e": -0.98, "barrier_eV": {"r²SCAN+rVV10": 0.05, "rev-vdW-DF2": 0.07, "optB88-vdW": 0.08, "spread": "0.03 eV"}, "top_eV": {"r²SCAN+rVV10": -0.45, "rev-vdW-DF2": -0.34, "optB88-vdW": -0.27, "spread": "0.18 eV (40%)"}, "reaction_energy_eV": {"r²SCAN+rVV10": -1.62, "rev-vdW-DF2": -1.41, "optB88-vdW": -1.33, "spread": "0.29 eV (18%)"}, "vibrations": "calculated"}, "log10_rate_of_the_fastest_reaction_per_site_per_second": {"r²SCAN+rVV10": [6.3, 6.2, 6.2], "rev-vdW-DF2": [6.3, 6.2, 6.1], "optB88-vdW": [6.2, 6.2, 6.1], "spread": [0.1, 0.0, 0.1]}}}, "co_reactant_on_what_the_precursor_leaves_at_250_C": {"SiO₂": {"the_fragment": "It's the product of O–H* + Mo(NMe₂)₄ → O–Mo(NMe₂)₃* + HNMe₂. The fragment is taken as given. By r²SCAN+rVV10 at 250 °C and 10 Pa it forms at 10^4.1 s⁻¹ for each site. An atom that is called the face's may be the fragment's.", "cell": "1.45 nm², 128 atoms before the gas, 1×1 k-points and 540 eV", "doubts": ["Some of these results are doubtful; see the notes after them."], "whole_molecule": {"held_by": "2 bonds between its H and the face's Mo", "shortest_distances_Å": {"its H to the face's Mo": 1.76}, "its_most_stretched_bond": "H–H, by 23%", "bader_charge_of_the_bound_molecule_e": -0.16, "binding_energy_eV": {"r²SCAN+rVV10": -0.18, "rev-vdW-DF2": -0.11, "optB88-vdW": -0.09, "HSE06-D3(BJ)": 0.1, "ωB97M-V": 0.13, "spread": "0.31 eV (172%)"}, "vibrations": "calculated", "desorption": {"log10_rate_constant_per_second": {"r²SCAN+rVV10": ["at once", "at once", "at once"], "rev-vdW-DF2": ["at once", "at once", "at once"], "optB88-vdW": ["at once", "at once", "at once"], "HSE06-D3(BJ)": ["at once", "at once", "at once"], "ωB97M-V": ["at once", "at once", "at once"]}}}, "fastest_reaction_by_r²SCAN+rVV10_at_250_C": {"equation": "Mo(NMe₂)₃* + H₂ → MoH(NMe₂)₂* + HNMe₂", "sort": "transfer of its hydrogen to the fragment's NMe₂", "lengths_at_its_top_Å": {"H–H, parting": 1.09, "H–N, forming": 1.28, "Mo–H, forming": 1.83}, "barrier_eV": {"r²SCAN+rVV10": 1.02, "rev-vdW-DF2": 1.05, "optB88-vdW": 1.08, "HSE06-D3(BJ)": 0.81, "ωB97M-V": 0.79, "spread": "0.29 eV (28%)"}, "top_eV": {"r²SCAN+rVV10": 0.84, "rev-vdW-DF2": 0.93, "optB88-vdW": 0.99, "HSE06-D3(BJ)": 0.91, "ωB97M-V": 0.92, "spread": "0.15 eV (18%)"}, "reaction_energy_with_the_by_product_in_the_gas_eV": {"r²SCAN+rVV10": 0.84, "rev-vdW-DF2": 0.89, "optB88-vdW": 0.98, "HSE06-D3(BJ)": 0.77, "ωB97M-V": 0.74, "spread": "0.24 eV (29%)"}, "desorption_barrier_of_the_by_product_eV": {"r²SCAN+rVV10": 0.76, "rev-vdW-DF2": 0.66, "optB88-vdW": 0.7, "HSE06-D3(BJ)": 0.56, "ωB97M-V": 0.8, "spread": "0.24 eV (32%)"}, "vibrations": "calculated", "log10_prefactor_per_second_at_250_C": 13.8}, "log10_rate_of_the_fastest_reaction_per_site_per_second": {"r²SCAN+rVV10": [-6.8, -4.7, -3.3], "rev-vdW-DF2": [-8.0, -5.7, -4.2], "optB88-vdW": [-8.6, -6.2, -4.6], "HSE06-D3(BJ)": [-7.6, -5.4, -3.9], "ωB97M-V": [-7.8, -5.6, -4.1], "spread": [1.8, 1.5, 1.3]}, "notes_on_the_results": {"doubts": ["The bound molecule has a bond far longer than in the gas (H–H, by 23%), so it's only loosely called whole.", "D3's coefficients for Mo switch near these structures, by a step of about 0.09 eV for each such atom, so HSE06-D3(BJ)'s values are less sure."]}}}, "comparison": {"about": "These are calculated steps on ideal slabs, and no forecast of whether or where a film grows, even where the methods agree. A rule that we built on such steps called 22 of 50 published cases of selective deposition rightly (44%), where always saying “no selectivity” gets 25. What follows comes from the same states as the rates above. The precursor's uptake is how often an empty site gains it for at least a second. Where the bound molecule stays that long, every collision is assumed to count, less any that a calculated saddle before that state turns back. Otherwise it's the collisions times the chance of its likeliest reaction that leaves its central atom there. It has a range where a product can fall back or carry that atom off, or where the whole molecule, if it ignored its neighbours, would fill most sites but leaves within a second, as the further step that uses that state up takes a second or no time. Where r²SCAN+rVV10 has a by-product leave within that second, its calculated exit is the further step, and gives no range.", "log10_of_the_precursor's_uptake_on_Mo(110)_over_that_on_SiO₂": {"r²SCAN+rVV10": [0.0, 0.0, 0.0], "rev-vdW-DF2": [0.0, 0.0, 0.0], "optB88-vdW": [0.0, 0.0, 0.0], "spread": [0.0, 0.0, 0.0]}, "at_250_C": "By r²SCAN+rVV10, on Mo(110) the precursor binds by 4.3 eV and stays, and is assumed to be taken up at every collision, which is an upper limit, as any barrier on its way in is left out. On Mo(110) its bound state already has a bond far longer than in the gas, and so is partly reacted. On SiO₂ the precursor is taken up by reacting (O–H* + Mo(NMe₂)₄ → O–Mo(NMe₂)₃* + HNMe₂), at about 10^4 s⁻¹. On SiO₂ DFT didn't search for a barrier on the way to that path's start, so the rate may be too high. Its calculated uptake is within tenfold on the two by all 3 methods. It's over 1 s⁻¹ on both by all 3 methods."}, "run_times": {"about": "Measured hours of all the calculations that this pair draws on, most of which other records share. A card is a GPU.", "programs": ["dft", "dft", "PET-MAD-S 1.6.0", "simple-dftd3 1.7"], "r²SCAN+rVV10": {"core_hours": 503.36}, "rev-vdW-DF2": {"core_hours": 29.09}, "optB88-vdW": {"core_hours": 31.97}, "HSE06-D3(BJ)": {"core_hours": 20.15, "card_hours": 0.04}, "ωB97M-V": {"core_hours": 35.13, "card_hours": 0.09}, "searches, and other runs": {"core_hours": 131.76, "card_hours": 0.1}}}